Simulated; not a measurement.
{"formula": "Y2MnO4(AsO4)", "space_group": "I-4m2", "property": "surface energy and band edges", "of": {"face": "(1 1 0)", "terminations": ["2 O, with YMn at 0.91 Å beneath it as cut", "2 O, with YAs at 0.91 Å beneath it as cut"]}, "method": {"name": "r²SCAN+U (U = 1.7 eV on Mn) on a slab, with HSE06 for the band edges that are marked so", "program": "dft", "known_error": "Magnets with a gap are untested, and on ten faces of other crystals ionisation energies were on average 0.8 eV too low in r²SCAN and 0.4 eV off in HSE06, and up to 1.7 and 1.1 too low. No slab in those tests had a U."}, "notes": ["The slab was started in the crystal's magnetic order, and no other was tried at the face.", "The band edges are the crystal's own, and leave out the face's states in the gap, which either side may hold.", "The moments are sizes, for each element's outermost atoms, however deep those lie. Each is within a sphere whose radius is about 0.4 of its atom's shortest bond, so a change in that bond at the face changes the value by that alone.", "The cut breaks 12.8 Y–O (2.31 Å) bonds per nm², for the two new faces together.", "The slab's two sides differ, so its energy and stress are their means, and any pair of numbers is in the order of the terminations.", "In the slab's middle, the orbitals that have a U started from the crystal's own filling. Near its faces they went on from a thinner slab's, which had started from that too. The free atoms were slightly shaken. The outer ions' other fillings weren't searched, and one may lie lower.", "The slab is bare and stoichiometric. A learned potential (PET-OMat) chose its cut and starting positions, from which r²SCAN+U relaxed it, with its middle held. A reconstruction may have been missed.", "The remaining notes are on the crystal's structure and ground state.", "In our tests on oxides, the gap in r²SCAN with a U missed measured ones by 0.5 eV on average, and was about as often too wide as too narrow.", "r²SCAN+U can choose the wrong magnetic order, or give one to a crystal that really has none."], "caution": "Some of these results are doubtful; see the notes after them.", "structure": {"cell": {"a": 7.086, "c": 6.256}, "sites": [["Y", "2a", 0, 0, 0], ["Y", "2c", 0, 0.5, 0.25], ["Mn", "2b", 0, 0, 0.5], ["As", "2d", 0, 0.5, 0.75], ["O", "8i", 0.1812, 0, 0.6748], ["O", "8i", 0.3189, 0, 0.0749]], "relaxed_in": "r²SCAN+U (U = 1.7 eV on Mn)", "starting_structure": "a calculated one, made by putting other elements into a structure from the Materials Project or the Crystallography Open Database and relaxing it with the learned potential PET-OMat", "slab": {"atoms": 96, "thickness_A": 20.0, "surface_cell": {"a": 5.91, "b": 10.64, "gamma": 86.1}}}, "values": {"mean_surface_energy_J_per_m2": 0.94, "ionisation_energy_eV": [7.11, 7.41], "electron_affinity_eV": [5.23, 5.53], "ionisation_energy_hse06_eV": [8.11, 8.43], "electron_affinity_hse06_eV": [4.81, 5.13], "filled_surface_states_above_valence_top_eV": 0.4, "mean_tensile_surface_stress_averaged_over_directions_N_per_m": 1.7, "outer_atoms_move_out_from_slab_middle_A": [{"O": 0.05}, {"O": 0.05}], "moment_within_spheres_of_topmost_atoms_μB": [{"Mn": 1.56}, {"Mn": 1.52}], "their_moment_within_spheres_in_the_crystal_μB": [{"Mn": 1.53}, {"Mn": 1.53}]}, "ground_state": {"method": "r²SCAN+U", "program": "dft", "energy_above_hull_meV_per_atom": 67, "magnetic_order": "antiferromagnetic"}, "notes_on_the_results": {"notes": ["In HSE06 the crystal and the slab may have their open shells in different states, so its band edges are less sure.", "Another cut of this face gives 0.94 J/m², as the mean of its two sides."]}, "run_times": {"this_property": ["The learned potential PET-OMat, first guess at the structure, which DFT may not use (24 atoms): 12 s on 4 vCPUs (AMD EPYC).", "The learned potential PET-OMat, screening and relaxations of candidate slabs, 5 runs: from 11 s (at most 96 atoms) to 6.7 min (at most 96 atoms, 9 faces) on 16 vCPUs, summing to 16 min.", "r²SCAN+U relaxation in a fixed cell, 11 runs (spin-polarised): from 41 s (24 atoms, 40 k-points, 6 steps) to 13 min (192 atoms, 4 k-points, cell with vacuum, 6 steps) on 16 vCPUs (Intel Xeon), summing to 46 min.", "r²SCAN+U single point, 18 runs (spin-polarised): from 17 s (24 atoms, 40 k-points) to 17 min (192 atoms, 4 k-points, cell with vacuum) on 16 vCPUs (Intel Xeon), summing to 62 min.", "r²SCAN+U single point with band energies, 4 runs (spin-polarised, cell with vacuum): from 5.3 min (96 atoms, 8 k-points, bands at 22 k-points) to 22 min (192 atoms, 4 k-points, bands at 14 k-points) on 16 vCPUs (Intel Xeon), summing to 40 min.", "r²SCAN+U single point with band energies (24 atoms, 30 k-points, bands at 1 k-point, spin-polarised): 39 s on 4 vCPUs (Intel Xeon).", "HSE06 single point with band energies (24 atoms, 30 k-points, bands at 2 k-points, spin-polarised): 1.9 min on 16 vCPUs (Intel Xeon).", "HSE06 single point, 4 runs (spin-polarised, cell with vacuum): from 98 min (72 atoms, 4 k-points) to 2.6 h (120 atoms, 2 k-points) on 32 vCPUs (Intel Xeon), summing to 7.8 h.", "HSE06 single point, with its SCF unconverged (120 atoms, 2 k-points, spin-polarised, cell with vacuum): 44 min on 32 vCPUs (Intel Xeon).", "Together these used 319 vCPU-hours.", "These runs were for 4 cuts of its faces together."]}}